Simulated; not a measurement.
{"formula": "RbCuF3", "space_group": "I4/mcm", "property": "lattice thermal conductivity", "of": {"temperature_K": 300}, "method": {"name": "the phonons' Boltzmann equation with three-phonon, four-phonon and isotope scattering but none by spins, and wave-like tunnelling between branches, on forces from r²SCAN", "program": "The DFT code, phono3py 4.13 and FourPhonon 1.3, with our own scripts for the force constants", "known_error": "In our test of r²SCAN near 300 K on 44 crystals that are bonded in three dimensions, it lay typically 13% above single crystals' measured values and 50% above polycrystals', and one in ten was off by a factor of 2. None of those was a metal or a magnet, or held hydrogen."}, "notes": ["The crystal is taken as perfectly ordered, and any mixing of its elements on one kind of site, as in a solid solution, would usually lower the conductivity, and greatly if their masses differ widely.", "The conductivity is a mean over directions, for the perfect lattice as it is at 0 K, whether or not that survives to this temperature.", "The force constants were fitted to the forces in 44 randomly displaced supercells, with Born charges found by perturbation theory with PBEsol+U, on the crystal as relaxed in that, with a U of 7 eV on Cu.", "The forces are those of the antiferromagnetic state that was calculated, at 0 K. Heat that the spins carry is left out, and so is their scattering of phonons. That scattering would lower the lattice's part, above all where the spins are disordered. In our test at 300 K, MnF₂, MnO and MnTe, and NiO and Fe₂O₃ with a U, came out at 0.7 to 1.4 times their measured conductivities, but Cr₂O₃ at 3.4 times.", "The strongest bonds set the cubic forces' share, which says little of a loosely held atom.", "The carriers' medians are weighted by the heat that each mode carries, and that of the free path needn't be the product of the other two. These medians follow whichever modes still carry the heat, so more scattering can raise them.", "Branches are counted from the lowest at each wavevector.", "The phonons' mesh has 1,134 wavevectors, and a listed mode's share of the heat is that of all its equivalent wavevectors together. The modes nearest Γ also stand for the longer waves that the mesh misses, so their shares, and those of the lowest frequencies, depend on the mesh.", "Tunnelling between branches is in the conductivity, and is left out of the shares of the heat and of the medians.", "An element's sites are numbered in the order in which the structure lists them.", "The heat capacity and the diffusivity too are the vibrations' alone.", "Wavevectors q are in the reciprocal axes of the conventional cell.", "The remaining notes are on the crystal's structure and ground state.", "r²SCAN can choose the wrong magnetic order, or give one to a crystal that really has none."], "caution": "The crystal's structure or ground state is in some doubt; see the notes after the results.", "structure": {"cell": {"a": 6.012, "c": 7.861}, "sites": [["Rb", "4a", 0, 0, 0.25], ["Cu", "4d", 0, 0.5, 0], ["F", "4b", 0, 0.5, 0.25], ["F", "8h", 0.2206, 0.7206, 0]], "relaxed_in": "r²SCAN", "starting_structure": "a calculated one from the Materials Project"}, "values": {"conductivity_W_per_m_K": 2.3, "conductivity_by_axis_W_per_m_K": {"a": 1.8, "b": 1.8, "c": 3.5}, "isotopically_pure_conductivity_W_per_m_K": 2.3, "conductivity_in_100_nm_grains_W_per_m_K": 2.0, "conductivity_by_axis_within_one_100_nm_grain_W_per_m_K": {"a": 1.5, "b": 1.5, "c": 3.0}, "frequency_below_which_heat_is_carried_in_100_nm_grains_cm-1": {"50%": 76, "90%": 299}, "percent_of_heat_by_the_lowest_three_branches_in_100_nm_grains": 56, "lattice_thermal_diffusivity_mm2_per_s": 0.89, "isochoric_heat_capacity_MJ_per_m3_K": 2.61, "heat_carriers": {"median_free_path_nm": 5.9, "median_speed_km_per_s": 2.3, "median_lifetime_ps": 2.8, "percent_of_heat_capacity_that_carries_half_the_heat": 2.5}, "frequency_below_which_heat_is_carried_cm-1": {"50%": 68, "90%": 283}, "percent_of_heat_by_frequency_cm-1": {"0 to 50": 35, "50 to 100": 32, "100 to 150": 10, "150 to 200": 9, "200 to 250": 1, "250 to 300": 4, "300 to 350": 3, "350 to 400": 3, "over 400": 3}, "percent_of_heat_by_branch": {"1": 18, "2": 21, "3": 23, "4": 2, "5": 1, "6": 3, "7 to 30": 32}, "modes_that_carry_the_most_heat": [{"branch": 3, "at": "q = (1/9, 0, 1/7)", "equivalent_wavevectors": 8, "frequency_cm-1": 41, "speed_km_per_s": 4.7, "lifetime_ps": 10, "percent_of_heat": 3.6}, {"branch": 3, "at": "q = (0, 0, 1/7)", "equivalent_wavevectors": 2, "frequency_cm-1": 32, "speed_km_per_s": 5.1, "lifetime_ps": 24, "percent_of_heat": 2.8}, {"branch": 3, "at": "q = (1/9, 0, 0)", "equivalent_wavevectors": 4, "frequency_cm-1": 24, "speed_km_per_s": 3.9, "lifetime_ps": 18, "percent_of_heat": 2.4}, {"branch": 2, "at": "q = (1/9, 0, 0)", "equivalent_wavevectors": 4, "frequency_cm-1": 16, "speed_km_per_s": 2.6, "lifetime_ps": 32, "percent_of_heat": 2.0}, {"branch": 1, "at": "q = (1/9, 0, 1/7)", "equivalent_wavevectors": 8, "frequency_cm-1": 20, "speed_km_per_s": 2.4, "lifetime_ps": 19, "percent_of_heat": 1.7}, {"branch": 3, "at": "q = (1/9, 1/9, 1/7)", "equivalent_wavevectors": 8, "frequency_cm-1": 47, "speed_km_per_s": 4.5, "lifetime_ps": 5.5, "percent_of_heat": 1.6}, {"branch": 2, "at": "q = (1/9, 0, 1/7)", "equivalent_wavevectors": 8, "frequency_cm-1": 21, "speed_km_per_s": 2.4, "lifetime_ps": 15, "percent_of_heat": 1.3}, {"branch": 3, "at": "q = (2/9, 1/9, 1/7)", "equivalent_wavevectors": 16, "frequency_cm-1": 61, "speed_km_per_s": 4.0, "lifetime_ps": 3.2, "percent_of_heat": 1.2}], "heat_capacity_weighted_anharmonic_linewidth_percent_of_frequency": 4.0, "cubic_forces_at_classical_thermal_displacements_percent_of_harmonic": 26, "four_phonon_percent_of_heat_carrying_phonons_scattering": 15, "tunnelling_percent_of_conductivity": 11}, "ground_state": {"method": "r²SCAN", "program": "dft", "energy_above_hull_meV_per_atom": 0, "magnetic_order": "antiferromagnetic"}, "notes_on_the_results": {"notes": ["The conductivity would be 17% higher without four-phonon scattering, and unchanged in the relaxation-time approximation.", "Our own correction for the longest sound waves, which phono3py's mesh samples poorly, gives 8% of the conductivity.", "The grains' walls are taken to scatter every phonon. The conductivity in grains includes 0.25 W/(m K) of tunnelling, which was calculated again with the walls' scattering added to the modes' widths. The values by axis within one grain include tunnelling.", "Tunnelling isn't calculated again for the mean values without four-phonon scattering and with one isotope of each element, but is held at 0.25 W/(m K).", "By the fitted force constants, the lowest optical mode at Γ is 93 cm⁻¹, moving the atoms mostly perpendicular to c, with 78% of its kinetic energy on Rb and 22% on F (13% on F2); and the lowest mode of the waves that double the cell, at q = (1/2, 0, 1/2), is 71 cm⁻¹, moving the atoms mostly perpendicular to c, with 60% of its kinetic energy on Rb, 21% on Cu and 19% on F (13% on F2). A mode can be low because its atoms are heavy, so these shares needn't show which atom is held most loosely.", "A separate calculation of its harmonic spectrum, by frozen waves, found no imaginary mode at its own wavevectors.", "The remaining notes are on the crystal's structure and ground state.", "Without a U, the gap in r²SCAN of a compound with moments on an open d shell can be several times too narrow."]}, "run_times": {"this_property": ["Drawing of randomly displaced supercells: 2 s on 4 vCPUs (AMD EPYC).", "r²SCAN single point, 48 runs (spin-polarised): from 17 s (60 atoms, 2×2×2 k-mesh) to 84 s (100 atoms, 12 k-points) on 16 vCPUs (AMD EPYC), summing to 28 min.", "PBEsol+U single point, 5 runs (20 atoms, spin-polarised): from 10 s (36 k-points) to 25 s (150 k-points) on 4 vCPUs (AMD EPYC), summing to 65 s.", "PBEsol+U search for the lowest filling of the orbitals, 2 runs (20 atoms, 8 k-points, spin-polarised, light settings): 8 to 20 s each on 4 vCPUs (AMD EPYC).", "PBEsol+U relaxation (20 atoms, 36 k-points, spin-polarised, 5 steps): 17 s on 4 vCPUs (AMD EPYC).", "PBEsol+U single point with band energies, 2 runs (20 atoms, 150 k-points, spin-polarised): 14 s (bands at 44 k-points) and 15 s (bands at 22 k-points) on 16 vCPUs (AMD EPYC).", "PBEsol+U single point with band energies (20 atoms, 150 k-points, bands at 9 k-points, spin-polarised): 21 s on 4 vCPUs (AMD EPYC).", "PBEsol+U DFPT permittivity and Born charges with their ground state (20 atoms, 64 k-points, further k-points of its own for the field's response, spin-polarised): 34 s on 16 vCPUs (AMD EPYC).", "phono3py and FourPhonon, phonon Boltzmann transport with three-phonon scattering and randomly sampled four-phonon processes, after a fit of force constants to given forces (10 atoms, 1,134 three-phonon q-points): 3.5 min on 16 vCPUs (AMD EPYC).", "Together these used 8.9 vCPU-hours."]}}